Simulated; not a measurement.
{"subject": "A step of wet etching: the Si–O bond of SiF₃–OPO(OH)₂, attacked in water by water, helped by H₃PO₄, with 3 further water molecules", "context": "The cluster is a free molecule that stands for one site of phosphosilicate glass, with no lattice to hold it. The etchant is met in hot phosphoric acid. Clusters and etchants are crossed systematically, so this needn't be a workable etch, and one step's rate isn't a film's etch rate.", "cluster_smiles": "O=P(O)(O)[O:2][Si:1](F)(F)F", "etchant_smiles": "[OH2:3].OP(O)(O)=O", "numbered_atoms": "1 is the centre, 2 leaves it, and 3 or an atom like it attacks. Protons on N, O, S and halogens are free to move, so the names are of the starting forms.", "total_charge": 0, "method": {"search": "A learned potential (OrbMol-v2), with a correction for the solvent that we fitted to DFT, searched at random for the complexes, intermediates and saddles, with protons passing directly or by way of the other molecules. It kept only paths on which the named etchant breaks the named bond, though a water may bind the centre too, and which leave the cluster's other bonds whole. So an attack by another of the molecules, on another bond or on a capping group may be faster. Most of that search ran on a quicker network that we taught to copy the potential, which then refined the lowest. All structures are closed shells, so no path by way of radicals, or of the solid's own electrons and holes, was searched.", "structures_and_vibrations": "B3LYP-D4 in PySCF, in a C-PCM continuum of water with SMD's radii (but at least 2 Å for metals), then converged the lowest candidates, followed each saddle downhill to both its ends by relaxations in short steps, and gave the vibrations, by differences of its forces. Its basis is def2-SVP on H to F, and def2-TZVP on heavier atoms without the main groups' f functions, with diffuse functions on N, chalcogens and halogens. Every structure, vibration and energy here is from DFT or beyond. ", "energies": "Final energies are single points by PySCF, in the def2-TZVPD basis with density fitting, in SMD's continuum of water at 25 °C, with SMD18's radii for Br and I and at least 2 Å for each metal. Elements past Kr have def2's scalar-relativistic core potentials, and there is no other relativity, no spin–orbit coupling and no counterpoise correction. The second continuum is C-PCM, with 1.2 times the van der Waals radii (1.32 Å for H, and at least 2.4 Å for metals) and no surface tensions. The values in a vacuum are on the same structures. There most ions with two or more negative charges don't bind their last electrons, which only the basis holds in. CCSD(T) is a composite estimate of its basis limit in a vacuum, with ωB97M-V's solvation energy added: Hartree–Fock in quadruple zeta, MP2's correlation extrapolated from triple and quadruple zeta (both by PySCF), and Psi4's DLPNO-CCSD(T) less its local MP2 in triple zeta, with its normal cut-offs, but for a tight one on pairs and looser ones on triples. The bases are jun-cc-pV(n+d)Z for H, B to F and Al to Cl, cc-pwCVnZ for the d block, and aug-cc-pwCVnZ less its highest diffuse shell for the heavier p block, with core potentials from Cu on. The d block's outer cores and the heavier p block's d shells are correlated, and other cores are frozen. On 14 small reactions of ours, the local approximation was 0.014 eV (0.6% of their mean size) from canonical CCSD(T) on average, and at most 0.04 eV (3%), and bound every complex a little too weakly.", "charges_and_bond_orders": "Charges, Wiberg's bond orders (both in intrinsic atomic orbitals) and frontier levels are ωB97M-V's in SMD. Atoms are numbered by their lines in that point's own structure, and angles are in degrees.", "free_energies": "A free energy adds to each method's energy the zero-point and thermal terms of a rigid rotor and harmonic oscillator, with Grimme's free-rotor entropy for soft modes, at 1 mol/L. Each state is the lowest arrangement that was found for it, with no symmetry number or entropy of conformers, so values are for one bond. Changes of conformer and of hydrogen bonds, the moves of protons away from an intermediate's centre or within the reactants' and products' complexes, and a metal's uptake of water are all taken to be fast.", "barriers_and_rates": "The barrier is the largest rise in free energy along the path, from the separate reactants, their complex, or any intermediate that is reached before that rise's top. B3LYP-D4, with estimated thermal terms, judges which minima off the path are so reached. But where such a minimum seemed deep enough to raise the barrier, and its way in lay within about 30 kJ/mol of that top, ωB97M-V at 25 °C settles it for all methods. Every method's barrier is along the path that is lowest by ωB97M-V, which needn't be its own lowest. Rates are Eyring's, with no tunnelling or recrossing. The continuum is that of pure water at 25 °C at every temperature, which is a rough stand-in for a hot or concentrated bath, and its own entropy is counted in the energy. Bringing molecules together costs a gas's entropy here, so a barrier from the separate reactants probably grows too fast with temperature, by roughly 15 kJ/mol in 100 K, and these rates give no reliable activation energy."}, "known_errors": "These calculations missed their check against measurements, in every method. On 31 measured rates of molecules in water, ωB97M-V's barriers are 13 kJ/mol (17%) off on average, which is over a hundredfold in rate. It orders 49 of 53 clearly different pairs of molecules' rates rightly, but its differences are about as far off as the measured ones are large. Against 19 etch rates of Si, Ge and their compounds, each taken as one site's barrier, it's 27 kJ/mol (30%) off, and orders only 16 of 21 clear pairs rightly, so it doesn't predict selectivities. Its 22 activation energies are 30 kJ/mol (51%) too low on average. No molecule tested an oxidation, fluoride's attack on Si, or any bond of Si or Ge but Si–O, and nothing tested HfO₂, ZrO₂, a low-k film or any III–V compound but AlN. For Si–O bonds, ωB97M-V's barriers are 13 kJ/mol (19%) too high on average for four methylsiloxanes with H₃O⁺ and OH⁻, but 30 (30%) too low against six etch rates of silica. Water's own path also runs in such a bath, so a barrier above water's doesn't mean that this etchant slows the step. In our own tests, three new searches in place of the one, with an earlier and less thorough way of following them up, moved 102 barriers by 4 kJ/mol (6%) on average, 13 of them by over 10, and by at most 26. Converging and vibrating the structures again in a triple-zeta basis on every atom moved 21 smaller cases' barriers by 1.2 kJ/mol (1.4%) on average, and by at most 4. The forces leave out the grid's response. Adding it, on a finer grid, moved 34 structures' free energies by 0.3 kJ/mol on average (0.4% of a typical barrier), and by at most 3.", "separate_reactants": {"about": "The zero of every level is the cluster alone at 1 mol/L, and the etchant together with its waters at 1 mol/L, each in the continuum.", "cluster": {"centre": "Si6", "centre's_charge": 2.18, "centre's_neighbours": [{"atoms": "Si6–O5", "group": "O(P), which leaves", "length_ang": 1.604, "bond_order": 0.73, "charge": -0.98, "hydrogen_bonds_accepted": 0}, {"atoms": "Si6–F7", "group": "F", "length_ang": 1.577, "bond_order": 0.68, "charge": -0.56, "hydrogen_bonds_accepted": 0, "angle_from_the_leaving_atom": 111}, {"atoms": "Si6–F8", "group": "F", "length_ang": 1.576, "bond_order": 0.68, "charge": -0.56, "hydrogen_bonds_accepted": 0, "angle_from_the_leaving_atom": 109}, {"atoms": "Si6–F9", "group": "F", "length_ang": 1.578, "bond_order": 0.68, "charge": -0.56, "hydrogen_bonds_accepted": 0, "angle_from_the_leaving_atom": 112}], "highest_filled_eV": -11.696, "lowest_empty_eV": 0.515, "imaginary_modes_counted_as_real_per_cm": ["30i"]}, "etchant_with_its_waters": {"molecules": "H₃PO₄ + 4 H₂O", "highest_filled_eV": -11.133}}, "mechanism": "associative: the centre takes a new group, and the bond breaks afterwards", "lowest_path_found": [{"point": "the reactants' complex", "molecules": "SiH₂PO₄F₃ + H₂PO₄⁻ + H₃O⁺ + 3 H₂O", "free_energy_at_25_C_kJ_per_mol": {"ωB97M-V": 1.3, "PBE0-D3(BJ)": -9.0, "r²SCAN-D4": -13.8, "LC-ωPBE-D3(BJ)": -3.3, "ωB97M-V in C-PCM": 7.9}, "energy_without_thermal_terms_by_ωB97M-V_kJ_per_mol": -68.1, "centre": "Si6", "centre's_charge": 2.13, "centre's_neighbours": [{"atoms": "Si6–O5", "group": "O(P), which leaves", "length_ang": 1.599, "bond_order": 0.73, "charge": -0.98, "hydrogen_bonds_accepted": 0}, {"atoms": "Si6–F7", "group": "F", "length_ang": 1.579, "bond_order": 0.67, "charge": -0.56, "hydrogen_bonds_accepted": 0, "angle_from_the_leaving_atom": 115}, {"atoms": "Si6–F8", "group": "F", "length_ang": 1.591, "bond_order": 0.65, "charge": -0.57, "hydrogen_bonds_accepted": 0, "angle_from_the_leaving_atom": 107}, {"atoms": "Si6–F9", "group": "F", "length_ang": 1.578, "bond_order": 0.67, "charge": -0.56, "hydrogen_bonds_accepted": 0, "angle_from_the_leaving_atom": 113}]}, {"point": "saddle 1", "what": "Between the two ends of its descents, Si6–O10 forms.", "unstable_mode_per_cm": "115i", "that_mode_mostly_changes": ["Si6–O10"], "free_energy_at_25_C_kJ_per_mol": {"ωB97M-V": 4.1, "PBE0-D3(BJ)": -5.1, "r²SCAN-D4": -9.8, "LC-ωPBE-D3(BJ)": 0.4, "ωB97M-V in C-PCM": 13.1}, "energy_without_thermal_terms_by_ωB97M-V_kJ_per_mol": -69.0, "centre": "Si6", "centre's_charge": 2.1, "centre's_neighbours": [{"atoms": "Si6–O5", "group": "O(P), which leaves", "length_ang": 1.615, "bond_order": 0.71, "charge": -0.97, "hydrogen_bonds_accepted": 0}, {"atoms": "Si6–F7", "group": "F", "length_ang": 1.588, "bond_order": 0.66, "charge": -0.56, "hydrogen_bonds_accepted": 0, "angle_from_the_leaving_atom": 119}, {"atoms": "Si6–F8", "group": "F", "length_ang": 1.616, "bond_order": 0.61, "charge": -0.58, "hydrogen_bonds_accepted": 0, "angle_from_the_leaving_atom": 102}, {"atoms": "Si6–F9", "group": "F", "length_ang": 1.585, "bond_order": 0.66, "charge": -0.56, "hydrogen_bonds_accepted": 0, "angle_from_the_leaving_atom": 116}, {"atoms": "Si6–O10", "group": "OH₂", "length_ang": 2.347, "bond_order": 0.2, "charge": -0.69, "hydrogen_bonds_accepted": 1, "angle_from_the_leaving_atom": 82}]}, {"point": "intermediate 1", "what": "an adduct", "molecules": "SiH₄PO₅F₃ + H₃PO₄ + 3 H₂O", "free_energy_at_25_C_kJ_per_mol": {"ωB97M-V": -17.6, "PBE0-D3(BJ)": -23.3, "r²SCAN-D4": -25.1, "LC-ωPBE-D3(BJ)": -22.2, "ωB97M-V in C-PCM": -3.9}, "energy_without_thermal_terms_by_ωB97M-V_kJ_per_mol": -95.7, "centre": "Si6", "centre's_charge": 2.06, "centre's_neighbours": [{"atoms": "Si6–O5", "group": "O(P), which leaves", "length_ang": 1.656, "bond_order": 0.64, "charge": -0.98, "hydrogen_bonds_accepted": 0}, {"atoms": "Si6–F7", "group": "F", "length_ang": 1.612, "bond_order": 0.62, "charge": -0.59, "hydrogen_bonds_accepted": 0, "angle_from_the_leaving_atom": 114}, {"atoms": "Si6–F8", "group": "F", "length_ang": 1.676, "bond_order": 0.54, "charge": -0.6, "hydrogen_bonds_accepted": 1, "angle_from_the_leaving_atom": 93}, {"atoms": "Si6–F9", "group": "F", "length_ang": 1.618, "bond_order": 0.62, "charge": -0.59, "hydrogen_bonds_accepted": 0, "angle_from_the_leaving_atom": 123}, {"atoms": "Si6–O16", "group": "OH₂", "length_ang": 1.836, "bond_order": 0.46, "charge": -0.71, "hydrogen_bonds_accepted": 0, "angle_from_the_leaving_atom": 91}]}, {"point": "saddle 2", "what": "Between the two ends of its descents, H30 moves from O18 to O16.", "unstable_mode_per_cm": "462i", "that_mode_mostly_changes": ["O18–H30", "O16–H30"], "free_energy_at_25_C_kJ_per_mol": {"ωB97M-V": -2.9, "PBE0-D3(BJ)": -11.8, "r²SCAN-D4": -17.1, "LC-ωPBE-D3(BJ)": -11.2, "ωB97M-V in C-PCM": 17.5}, "energy_without_thermal_terms_by_ωB97M-V_kJ_per_mol": -69.6, "centre": "Si6", "centre's_charge": 2.04, "centre's_neighbours": [{"atoms": "Si6–O5", "group": "O(P), which leaves", "length_ang": 1.665, "bond_order": 0.64, "charge": -0.98, "hydrogen_bonds_accepted": 0}, {"atoms": "Si6–F7", "group": "F", "length_ang": 1.649, "bond_order": 0.57, "charge": -0.57, "hydrogen_bonds_accepted": 1, "angle_from_the_leaving_atom": 123}, {"atoms": "Si6–F8", "group": "F", "length_ang": 1.671, "bond_order": 0.55, "charge": -0.63, "hydrogen_bonds_accepted": 0, "angle_from_the_leaving_atom": 93}, {"atoms": "Si6–F9", "group": "F", "length_ang": 1.625, "bond_order": 0.61, "charge": -0.59, "hydrogen_bonds_accepted": 0, "angle_from_the_leaving_atom": 122}, {"atoms": "Si6–O18", "group": "OH", "length_ang": 1.771, "bond_order": 0.52, "charge": -0.78, "hydrogen_bonds_accepted": 1, "angle_from_the_leaving_atom": 86}], "other_changing_bonds": [{"atoms": "O16–H30", "length_ang": 1.199, "bond_order": 0.42}, {"atoms": "O18–H30", "length_ang": 1.211, "bond_order": 0.41}]}, {"point": "intermediate 2", "what": "an adduct", "molecules": "SiH₃PO₅F₃⁻ + H₃PO₄ + H₃O⁺ + 2 H₂O", "free_energy_at_25_C_kJ_per_mol": {"ωB97M-V": -29.2, "PBE0-D3(BJ)": -35.6, "r²SCAN-D4": -41.1, "LC-ωPBE-D3(BJ)": -35.5, "ωB97M-V in C-PCM": -21.2}, "energy_without_thermal_terms_by_ωB97M-V_kJ_per_mol": -101.5, "centre": "Si6", "centre's_charge": 2.02, "centre's_neighbours": [{"atoms": "Si6–O5", "group": "O(P), which leaves", "length_ang": 1.682, "bond_order": 0.61, "charge": -0.97, "hydrogen_bonds_accepted": 0}, {"atoms": "Si6–F7", "group": "F", "length_ang": 1.621, "bond_order": 0.62, "charge": -0.59, "hydrogen_bonds_accepted": 0, "angle_from_the_leaving_atom": 116}, {"atoms": "Si6–F8", "group": "F", "length_ang": 1.704, "bond_order": 0.49, "charge": -0.61, "hydrogen_bonds_accepted": 1, "angle_from_the_leaving_atom": 88}, {"atoms": "Si6–F9", "group": "F", "length_ang": 1.699, "bond_order": 0.51, "charge": -0.63, "hydrogen_bonds_accepted": 1, "angle_from_the_leaving_atom": 91}, {"atoms": "Si6–O16", "group": "OH", "length_ang": 1.669, "bond_order": 0.68, "charge": -0.84, "hydrogen_bonds_accepted": 1, "angle_from_the_leaving_atom": 124}]}, {"point": "saddle 3", "what": "Between the two ends of its descents, Si6–O5 breaks.", "unstable_mode_per_cm": "62i", "that_mode_mostly_changes": ["O5–Si6"], "free_energy_at_25_C_kJ_per_mol": {"ωB97M-V": -4.8, "PBE0-D3(BJ)": -14.0, "r²SCAN-D4": -19.5, "LC-ωPBE-D3(BJ)": -6.5, "ωB97M-V in C-PCM": 6.9}, "energy_without_thermal_terms_by_ωB97M-V_kJ_per_mol": -81.0, "centre": "Si6", "centre's_charge": 2.08, "centre's_neighbours": [{"atoms": "Si6–O5", "group": "O(P), which leaves", "length_ang": 2.508, "bond_order": 0.15, "charge": -1.01, "hydrogen_bonds_accepted": 1}, {"atoms": "Si6–F7", "group": "F", "length_ang": 1.591, "bond_order": 0.65, "charge": -0.57, "hydrogen_bonds_accepted": 0, "angle_from_the_leaving_atom": 76}, {"atoms": "Si6–F8", "group": "F", "length_ang": 1.611, "bond_order": 0.61, "charge": -0.59, "hydrogen_bonds_accepted": 0, "angle_from_the_leaving_atom": 175}, {"atoms": "Si6–F9", "group": "F", "length_ang": 1.592, "bond_order": 0.65, "charge": -0.57, "hydrogen_bonds_accepted": 0, "angle_from_the_leaving_atom": 78}, {"atoms": "Si6–O18", "group": "OH", "length_ang": 1.604, "bond_order": 0.81, "charge": -0.9, "hydrogen_bonds_accepted": 1, "angle_from_the_leaving_atom": 83}]}, {"point": "the products' complex", "molecules": "SiH₂O₂F₃⁻ + 2 H₃PO₄ + H₃O⁺ + H₂O", "free_energy_at_25_C_kJ_per_mol": {"ωB97M-V": -24.0, "PBE0-D3(BJ)": -31.8, "r²SCAN-D4": -36.4, "LC-ωPBE-D3(BJ)": -30.4, "ωB97M-V in C-PCM": -17.0}, "energy_without_thermal_terms_by_ωB97M-V_kJ_per_mol": -97.9, "centre": "Si6", "centre's_charge": 2.02, "centre's_neighbours": [{"atoms": "Si6–O5", "group": "OH(P), which leaves", "length_ang": 3.837, "bond_order": 0, "charge": -0.88, "hydrogen_bonds_accepted": 0}, {"atoms": "Si6–F7", "group": "F", "length_ang": 1.631, "bond_order": 0.6, "charge": -0.6, "hydrogen_bonds_accepted": 0}, {"atoms": "Si6–F8", "group": "F", "length_ang": 1.693, "bond_order": 0.52, "charge": -0.65, "hydrogen_bonds_accepted": 0}, {"atoms": "Si6–F9", "group": "F", "length_ang": 1.71, "bond_order": 0.47, "charge": -0.6, "hydrogen_bonds_accepted": 1}, {"atoms": "Si6–O10", "group": "OH", "length_ang": 1.676, "bond_order": 0.67, "charge": -0.85, "hydrogen_bonds_accepted": 1}, {"atoms": "Si6–O17", "group": "OH", "length_ang": 1.677, "bond_order": 0.67, "charge": -0.85, "hydrogen_bonds_accepted": 1}]}], "barrier": {"at_25_C_kJ_per_mol": {"ωB97M-V": 43.7, "PBE0-D3(BJ)": 30.8, "r²SCAN-D4": 34.1, "LC-ωPBE-D3(BJ)": 47.3, "ωB97M-V in C-PCM": 59.0}, "range_over_the_methods_kJ_per_mol": 28.2, "that_range_as_percent_of_ωB97M-V's_barrier": 64, "by_ωB97M-V_it_runs": "from intermediate 5, a side well that is reached more easily than that top, to saddle 3", "its_parts_by_ωB97M-V_kJ_per_mol": {"energy_in_a_vacuum": 30.9, "the_continuum": 8.8, "zero_point_energy": 2.3, "thermal_enthalpy": -3.4, "minus_T_times_entropy": 5.1}, "the_same_rise_by_the_structures'_B3LYP-D4_kJ_per_mol": 27.5}, "rates": [{"celsius": 25, "barrier_by_ωB97M-V_kJ_per_mol": 43.7, "log10_of_the_rate_per_second_with_1_mol_per_L_of_etchant": {"ωB97M-V": 5.1, "PBE0-D3(BJ)": 7.4, "r²SCAN-D4": 6.8, "LC-ωPBE-D3(BJ)": 4.5, "ωB97M-V in C-PCM": 2.5}}, {"celsius": 80, "barrier_by_ωB97M-V_kJ_per_mol": 44.9, "log10_of_the_rate_per_second_with_1_mol_per_L_of_etchant": {"ωB97M-V": 6.2, "PBE0-D3(BJ)": 8.2, "r²SCAN-D4": 7.7, "LC-ωPBE-D3(BJ)": 5.7, "ωB97M-V in C-PCM": 4.2}}, {"celsius": 160, "barrier_by_ωB97M-V_kJ_per_mol": 47.0, "log10_of_the_rate_per_second_with_1_mol_per_L_of_etchant": {"ωB97M-V": 7.3, "PBE0-D3(BJ)": 8.9, "r²SCAN-D4": 8.5, "LC-ωPBE-D3(BJ)": 6.9, "ωB97M-V in C-PCM": 5.9}}], "other_minima": [{"point": "intermediate 3", "what": "an adduct", "molecules": "SiH₆PO₆F₃ + H₃PO₄ + 2 H₂O", "free_energy_at_25_C_kJ_per_mol": {"ωB97M-V": -46.3, "PBE0-D3(BJ)": -42.6, "r²SCAN-D4": -51.2, "LC-ωPBE-D3(BJ)": -50.8, "ωB97M-V in C-PCM": -41.5}, "energy_without_thermal_terms_by_ωB97M-V_kJ_per_mol": -126.9, "centre": "Si6", "centre's_charge": 1.96, "centre's_neighbours": [{"atoms": "Si6–O5", "group": "O(P), which leaves", "length_ang": 1.74, "bond_order": 0.52, "charge": -0.98, "hydrogen_bonds_accepted": 0}, {"atoms": "Si6–F7", "group": "F", "length_ang": 1.683, "bond_order": 0.52, "charge": -0.6, "hydrogen_bonds_accepted": 1, "angle_from_the_leaving_atom": 93}, {"atoms": "Si6–F8", "group": "F", "length_ang": 1.662, "bond_order": 0.55, "charge": -0.62, "hydrogen_bonds_accepted": 0, "angle_from_the_leaving_atom": 171}, {"atoms": "Si6–F9", "group": "F", "length_ang": 1.678, "bond_order": 0.53, "charge": -0.61, "hydrogen_bonds_accepted": 1, "angle_from_the_leaving_atom": 93}, {"atoms": "Si6–O17", "group": "OH₂", "length_ang": 1.859, "bond_order": 0.43, "charge": -0.7, "hydrogen_bonds_accepted": 0, "angle_from_the_leaving_atom": 86}, {"atoms": "Si6–O18", "group": "OH₂", "length_ang": 1.86, "bond_order": 0.42, "charge": -0.69, "hydrogen_bonds_accepted": 0, "angle_from_the_leaving_atom": 85}]}, {"point": "intermediate 4", "what": "an adduct", "molecules": "SiH₄P₂O₈F₃⁻ + H₃O⁺ + 3 H₂O", "free_energy_at_25_C_kJ_per_mol": {"ωB97M-V": -35.0, "PBE0-D3(BJ)": -40.3, "r²SCAN-D4": -43.6, "LC-ωPBE-D3(BJ)": -41.3, "ωB97M-V in C-PCM": -25.1}, "energy_without_thermal_terms_by_ωB97M-V_kJ_per_mol": -109.3, "centre": "Si6", "centre's_charge": 2.03, "centre's_neighbours": [{"atoms": "Si6–O5", "group": "O(P), which leaves", "length_ang": 1.759, "bond_order": 0.53, "charge": -0.98, "hydrogen_bonds_accepted": 0}, {"atoms": "Si6–F7", "group": "F", "length_ang": 1.688, "bond_order": 0.53, "charge": -0.63, "hydrogen_bonds_accepted": 0, "angle_from_the_leaving_atom": 180}, {"atoms": "Si6–F8", "group": "F", "length_ang": 1.622, "bond_order": 0.61, "charge": -0.59, "hydrogen_bonds_accepted": 0, "angle_from_the_leaving_atom": 90}, {"atoms": "Si6–F9", "group": "F", "length_ang": 1.62, "bond_order": 0.61, "charge": -0.59, "hydrogen_bonds_accepted": 0, "angle_from_the_leaving_atom": 90}, {"atoms": "Si6–O15", "group": "O(P)", "length_ang": 1.683, "bond_order": 0.61, "charge": -0.97, "hydrogen_bonds_accepted": 0, "angle_from_the_leaving_atom": 89}]}, {"point": "intermediate 5", "what": "an adduct", "molecules": "SiH₇P₂O₉F₃ + 3 H₂O", "free_energy_at_25_C_kJ_per_mol": {"ωB97M-V": -48.5, "PBE0-D3(BJ)": -44.3, "r²SCAN-D4": -53.2, "LC-ωPBE-D3(BJ)": -53.8, "ωB97M-V in C-PCM": -41.5}, "energy_without_thermal_terms_by_ωB97M-V_kJ_per_mol": -120.7, "centre": "Si6", "centre's_charge": 1.95, "centre's_neighbours": [{"atoms": "Si6–O5", "group": "O(P), which leaves", "length_ang": 1.772, "bond_order": 0.52, "charge": -0.96, "hydrogen_bonds_accepted": 0}, {"atoms": "Si6–F7", "group": "F", "length_ang": 1.665, "bond_order": 0.54, "charge": -0.63, "hydrogen_bonds_accepted": 0, "angle_from_the_leaving_atom": 92}, {"atoms": "Si6–F8", "group": "F", "length_ang": 1.691, "bond_order": 0.51, "charge": -0.61, "hydrogen_bonds_accepted": 1, "angle_from_the_leaving_atom": 90}, {"atoms": "Si6–F9", "group": "F", "length_ang": 1.7, "bond_order": 0.49, "charge": -0.61, "hydrogen_bonds_accepted": 1, "angle_from_the_leaving_atom": 91}, {"atoms": "Si6–O15", "group": "O(P)", "length_ang": 1.783, "bond_order": 0.49, "charge": -0.97, "hydrogen_bonds_accepted": 0, "angle_from_the_leaving_atom": 93}, {"atoms": "Si6–O16", "group": "OH₂", "length_ang": 1.851, "bond_order": 0.43, "charge": -0.69, "hydrogen_bonds_accepted": 0, "angle_from_the_leaving_atom": 179}]}], "ways_into_side_wells": [{"from": "the reactants' complex", "to": "intermediate 4", "point": "held point 1", "what": "No lower saddle was found for this part, in which Si6–O15 forms. In its place this is the structure relaxed with Si6–O15 held apart, from which DFT falls to the bonded side when it's let go.", "force_left_on_that_bond_eV_per_ang": 0.08, "free_energy_at_25_C_kJ_per_mol": {"ωB97M-V": 16.7, "PBE0-D3(BJ)": 3.9, "r²SCAN-D4": -0.2, "LC-ωPBE-D3(BJ)": 10.8, "ωB97M-V in C-PCM": 35.3}, "energy_without_thermal_terms_by_ωB97M-V_kJ_per_mol": -48.2, "centre": "Si6", "centre's_charge": 2.15, "centre's_neighbours": [{"atoms": "Si6–O5", "group": "O(P), which leaves", "length_ang": 1.593, "bond_order": 0.76, "charge": -0.99, "hydrogen_bonds_accepted": 0}, {"atoms": "Si6–F7", "group": "F", "length_ang": 1.579, "bond_order": 0.67, "charge": -0.56, "hydrogen_bonds_accepted": 0, "angle_from_the_leaving_atom": 113}, {"atoms": "Si6–F8", "group": "F", "length_ang": 1.578, "bond_order": 0.67, "charge": -0.56, "hydrogen_bonds_accepted": 0, "angle_from_the_leaving_atom": 110}, {"atoms": "Si6–F9", "group": "F", "length_ang": 1.584, "bond_order": 0.66, "charge": -0.57, "hydrogen_bonds_accepted": 0, "angle_from_the_leaving_atom": 111}, {"atoms": "Si6–O15", "group": "O(P)", "length_ang": 3.367, "bond_order": 0, "charge": -1.09, "hydrogen_bonds_accepted": 0, "angle_from_the_leaving_atom": 78}]}, {"from": "intermediate 1", "to": "intermediate 3", "point": "saddle 4", "what": "Between the two ends of its descents, Si6–O17 forms.", "unstable_mode_per_cm": "72i", "that_mode_mostly_changes": ["Si6–O17"], "free_energy_at_25_C_kJ_per_mol": {"ωB97M-V": -8.8, "PBE0-D3(BJ)": -10.7, "r²SCAN-D4": -19.2, "LC-ωPBE-D3(BJ)": -12.5, "ωB97M-V in C-PCM": -2.7}, "energy_without_thermal_terms_by_ωB97M-V_kJ_per_mol": -84.9, "centre": "Si6", "centre's_charge": 2.04, "centre's_neighbours": [{"atoms": "Si6–O5", "group": "O(P), which leaves", "length_ang": 1.695, "bond_order": 0.6, "charge": -0.97, "hydrogen_bonds_accepted": 0}, {"atoms": "Si6–F7", "group": "F", "length_ang": 1.612, "bond_order": 0.61, "charge": -0.59, "hydrogen_bonds_accepted": 0, "angle_from_the_leaving_atom": 106}, {"atoms": "Si6–F8", "group": "F", "length_ang": 1.632, "bond_order": 0.6, "charge": -0.6, "hydrogen_bonds_accepted": 0, "angle_from_the_leaving_atom": 146}, {"atoms": "Si6–F9", "group": "F", "length_ang": 1.658, "bond_order": 0.57, "charge": -0.61, "hydrogen_bonds_accepted": 0, "angle_from_the_leaving_atom": 91}, {"atoms": "Si6–O17", "group": "OH₂", "length_ang": 3.049, "bond_order": 0.04, "charge": -0.72, "hydrogen_bonds_accepted": 1, "angle_from_the_leaving_atom": 71}, {"atoms": "Si6–O18", "group": "OH₂", "length_ang": 1.805, "bond_order": 0.48, "charge": -0.71, "hydrogen_bonds_accepted": 0, "angle_from_the_leaving_atom": 86}]}, {"from": "intermediate 2", "to": "intermediate 5", "point": "saddle 5", "what": "Between the two ends of its descents, Si6–O15 forms, H26 moves from O10 to O16 and H31 moves from O15 to O18.", "unstable_mode_per_cm": "346i", "that_mode_mostly_changes": ["O16–H26", "O10–H26"], "free_energy_at_25_C_kJ_per_mol": {"ωB97M-V": -10.4, "PBE0-D3(BJ)": -8.4, "r²SCAN-D4": -21.4, "LC-ωPBE-D3(BJ)": -14.0, "ωB97M-V in C-PCM": 1.1}, "energy_without_thermal_terms_by_ωB97M-V_kJ_per_mol": -80.1, "centre": "Si6", "centre's_charge": 1.99, "centre's_neighbours": [{"atoms": "Si6–O5", "group": "O(P), which leaves", "length_ang": 1.752, "bond_order": 0.54, "charge": -0.95, "hydrogen_bonds_accepted": 0}, {"atoms": "Si6–F7", "group": "F", "length_ang": 1.634, "bond_order": 0.58, "charge": -0.61, "hydrogen_bonds_accepted": 0, "angle_from_the_leaving_atom": 95}, {"atoms": "Si6–F8", "group": "F", "length_ang": 1.647, "bond_order": 0.55, "charge": -0.62, "hydrogen_bonds_accepted": 0, "angle_from_the_leaving_atom": 89}, {"atoms": "Si6–F9", "group": "F", "length_ang": 1.654, "bond_order": 0.55, "charge": -0.62, "hydrogen_bonds_accepted": 0, "angle_from_the_leaving_atom": 90}, {"atoms": "Si6–O15", "group": "OH(P)", "length_ang": 2.343, "bond_order": 0.17, "charge": -0.84, "hydrogen_bonds_accepted": 0, "angle_from_the_leaving_atom": 84}, {"atoms": "Si6–O16", "group": "OH", "length_ang": 1.755, "bond_order": 0.55, "charge": -0.78, "hydrogen_bonds_accepted": 1, "angle_from_the_leaving_atom": 167}], "other_changing_bonds": [{"atoms": "O10–H26", "length_ang": 1.175, "bond_order": 0.45}, {"atoms": "O15–H31", "length_ang": 1.046, "bond_order": 0.61}, {"atoms": "O16–H26", "length_ang": 1.239, "bond_order": 0.38}, {"atoms": "O18–H31", "length_ang": 1.473, "bond_order": 0.21}]}, {"from": "intermediate 5", "to": "intermediate 4", "point": "saddle 6", "what": "Between the two ends of its descents, Si6–O17 breaks.", "unstable_mode_per_cm": "64i", "that_mode_mostly_changes": ["Si6–O17"], "free_energy_at_25_C_kJ_per_mol": {"ωB97M-V": -16.9, "PBE0-D3(BJ)": -16.6, "r²SCAN-D4": -22.7, "LC-ωPBE-D3(BJ)": -23.3, "ωB97M-V in C-PCM": -9.4}, "energy_without_thermal_terms_by_ωB97M-V_kJ_per_mol": -74.9, "centre": "Si6", "centre's_charge": 2.01, "centre's_neighbours": [{"atoms": "Si6–O5", "group": "O(P), which leaves", "length_ang": 1.681, "bond_order": 0.6, "charge": -0.97, "hydrogen_bonds_accepted": 0}, {"atoms": "Si6–F7", "group": "F", "length_ang": 1.662, "bond_order": 0.56, "charge": -0.62, "hydrogen_bonds_accepted": 0, "angle_from_the_leaving_atom": 96}, {"atoms": "Si6–F8", "group": "F", "length_ang": 1.639, "bond_order": 0.59, "charge": -0.61, "hydrogen_bonds_accepted": 0, "angle_from_the_leaving_atom": 107}, {"atoms": "Si6–F9", "group": "F", "length_ang": 1.645, "bond_order": 0.58, "charge": -0.61, "hydrogen_bonds_accepted": 0, "angle_from_the_leaving_atom": 106}, {"atoms": "Si6–O15", "group": "O(P)", "length_ang": 1.759, "bond_order": 0.52, "charge": -0.98, "hydrogen_bonds_accepted": 0, "angle_from_the_leaving_atom": 95}, {"atoms": "Si6–O17", "group": "OH₂", "length_ang": 2.874, "bond_order": 0.06, "charge": -0.71, "hydrogen_bonds_accepted": 1, "angle_from_the_leaving_atom": 170}]}], "net_reaction": {"about": "That bond's reaction with the neutral reagent, between separate molecules in the continuum with no explicit water, each at 1 mol/L but for water, which is pure. Against eight measured equilibria, ωB97M-V's net reactions are 28 kJ/mol (109%) too favourable for the four in which HF replaces a borate's OH, and 6 (47%) off on average for the rest.", "smiles": "O + O=P(O)(O)O[Si](F)(F)F >> O=P(O)(O)O + O[Si](F)(F)F", "free_energy_at_25_C_kJ_per_mol": {"ωB97M-V": -24.4, "PBE0-D3(BJ)": -24.0, "r²SCAN-D4": -24.9, "LC-ωPBE-D3(BJ)": -23.0, "CCSD(T)": -22.6, "ωB97M-V in C-PCM": -25.2}, "energy_without_thermal_terms_by_ωB97M-V_kJ_per_mol": -8.3}, "other_saddles_or_held_points": {"about": "These are the structures' own B3LYP-D4 energies, with no thermal terms, above the reactants' complex. None is on the paths above.", "list": [{"between": ["intermediate 3", "an adduct"], "is_a_saddle": true, "energy_kJ_per_mol": -6.0, "changing_bonds_ang": ["O–H 1.22", "O–H 1.20"]}, {"between": ["the products' complex", "intermediate 3"], "is_a_saddle": true, "energy_kJ_per_mol": 20.1, "changing_bonds_ang": ["O–H 1.02", "O–Si 2.68", "O–H 1.55"]}, {"between": ["intermediate 2", "an adduct"], "is_a_saddle": true, "energy_kJ_per_mol": 24.5, "changing_bonds_ang": ["O–H 1.44", "O–H 1.16", "O–H 1.05", "O–H 1.26"]}, {"between": ["the products' complex", "an adduct"], "is_a_saddle": true, "energy_kJ_per_mol": 26.0, "changing_bonds_ang": ["O–Si 2.21"]}, {"between": ["intermediate 5", "intermediate 1"], "is_a_saddle": true, "energy_kJ_per_mol": 26.6, "changing_bonds_ang": ["Si–O 2.91", "O–H 1.03", "O–H 1.53"]}]}, "starts_in_the_search": 8508, "series": ["SiF₃ bound to a glass's dopant through O, in which what changes is the group that leaves", "SiF₃–OPO(OH)₂ with each etchant"], "structures_ang": {"the separate cluster": ["O -1.404 -1.510 0.203", "P -0.027 -1.081 0.462", "O 0.473 -1.067 1.950", "O 1.030 -1.966 -0.276", "O 0.243 0.414 -0.043", "Si -0.396 1.572 -0.949", "F -1.647 2.230 -0.248", "F 0.688 2.693 -1.175", "F -0.856 1.026 -2.356", "H -0.075 -0.574 2.588", "H 1.971 -1.737 -0.157"], "the reactants' complex": ["O -2.028 0.290 -0.103", "P -1.194 -0.549 -1.005", "O -1.963 -1.034 -2.255", "O -0.556 -1.795 -0.337", "O 0.018 0.340 -1.542", "Si 1.467 0.437 -2.208", "F 2.370 -0.849 -2.055", "F 1.252 0.576 -3.779", "F 2.233 1.757 -1.809", "O 2.069 0.282 0.482", "O -0.631 -1.470 4.305", "P -0.441 -0.555 3.014", "O 0.366 -1.277 1.949", "O 0.143 0.737 3.514", "O -1.935 -0.368 2.498", "O 0.981 2.283 1.688", "O -1.149 2.848 0.389", "O -0.637 -2.326 -4.002", "H -1.427 -1.563 -2.963", "H -0.182 -1.636 0.622", "H -2.012 -0.093 1.542", "H 3.009 0.132 0.664", "H -0.984 -2.358 4.124", "H 0.628 1.718 2.483", "H 1.574 -0.378 1.028", "H 0.152 2.550 1.138", "H 1.494 1.595 1.137", "H -1.519 1.964 0.153", "H -0.986 3.295 -0.457", "H -0.198 -1.723 -4.624", "H 0.084 -2.831 -3.590"], "saddle 1": ["O -2.050 0.253 -0.077", "P -1.218 -0.593 -0.976", "O -1.973 -1.018 -2.254", "O -0.661 -1.886 -0.309", "O 0.055 0.239 -1.441", "Si 1.587 0.212 -1.950", "F 2.439 -1.113 -1.748", "F 1.396 0.149 -3.554", "F 2.382 1.579 -1.835", "O 2.005 0.335 0.356", "O -0.475 -1.447 4.277", "P -0.356 -0.522 2.985", "O 0.430 -1.213 1.885", "O 0.214 0.782 3.471", "O -1.870 -0.369 2.525", "O 0.901 2.369 1.636", "O -1.282 2.833 0.415", "O -0.651 -1.991 -4.196", "H -1.431 -1.442 -3.027", "H -0.223 -1.712 0.609", "H -1.986 -0.105 1.569", "H 2.944 0.217 0.575", "H -0.815 -2.342 4.107", "H 0.608 1.773 2.441", "H 1.504 -0.310 0.933", "H 0.034 2.602 1.117", "H 1.413 1.727 1.059", "H -1.607 1.933 0.169", "H -1.165 3.307 -0.423", "H 0.104 -1.399 -4.361", "H -0.253 -2.851 -3.980"], "intermediate 1": ["O 0.772 -0.949 -1.856", "P -0.046 -1.624 -0.806", "O -1.479 -1.001 -0.651", "O -0.253 -3.133 -1.083", "O 0.642 -1.530 0.596", "Si 0.555 -0.959 2.147", "F 1.977 -0.927 2.907", "F 0.197 -2.472 2.772", "F -0.801 -0.355 2.792", "O -1.031 2.554 1.312", "O -0.298 1.047 -3.213", "P -0.674 2.283 -2.320", "O 0.636 2.912 -1.719", "O -1.455 1.626 -1.096", "O -1.448 3.287 -3.072", "O 0.890 0.755 1.580", "O 2.190 1.067 -0.653", "O -0.652 -4.506 1.027", "H -1.524 -0.016 -0.815", "H -0.450 -3.722 -0.254", "H -1.785 2.495 1.923", "H -0.711 3.469 1.371", "H 0.125 0.268 -2.735", "H 1.283 2.264 -1.300", "H -1.342 2.066 -0.196", "H 0.140 1.420 1.529", "H 1.479 0.890 0.769", "H 1.900 0.276 -1.169", "H 3.158 1.112 -0.706", "H -0.406 -3.886 1.744", "H -1.589 -4.710 1.174"], "saddle 2": ["O 1.598 1.976 1.416", "P 0.162 2.346 1.939", "O -0.559 3.183 0.818", "O 0.213 3.069 3.221", "O -0.667 1.005 1.963", "Si -0.584 -0.555 2.540", "F 0.200 -1.765 1.742", "F 0.805 -0.241 3.413", "F -1.364 -1.025 3.886", "O 1.409 -2.699 -2.256", "O -0.310 -0.611 -2.095", "P 0.316 0.809 -1.800", "O 0.935 1.351 -3.166", "O 1.507 0.696 -0.865", "O -0.815 1.689 -1.337", "O -2.872 0.560 -0.179", "O 2.214 -1.553 -0.061", "O -2.034 -0.868 1.573", "H -0.671 2.685 -0.052", "H 0.993 -3.577 -2.237", "H 1.609 1.505 0.524", "H 1.977 -2.139 -0.852", "H 0.326 -1.361 -2.248", "H 0.285 1.520 -3.870", "H 1.574 -1.767 0.658", "H -3.357 0.034 -0.836", "H -2.096 0.988 -0.662", "H 2.057 -2.728 -2.980", "H 1.958 -0.581 -0.382", "H -2.448 -0.166 0.676", "H -2.362 -1.778 1.510"], "intermediate 2": ["O 0.162 -0.584 -3.128", "P -0.251 -1.399 -1.868", "O -0.290 -2.871 -2.433", "O -1.530 -0.954 -1.244", "O 0.934 -1.302 -0.859", "Si 1.536 -2.057 0.518", "F 3.040 -2.649 0.400", "F 2.155 -0.544 1.000", "F 0.877 -3.543 0.023", "O 0.506 -0.377 3.818", "O 0.612 1.536 0.309", "P -0.675 1.579 1.237", "O -1.450 2.833 0.758", "O -0.341 1.680 2.691", "O -1.502 0.282 0.983", "O 0.713 -2.129 1.968", "O 0.245 1.925 -2.476", "O -2.225 2.838 -1.661", "H -0.077 -3.544 -1.755", "H -1.514 -0.157 0.059", "H 0.158 0.514 3.363", "H 1.384 -0.203 4.201", "H 1.249 0.806 0.517", "H -1.801 2.828 -0.219", "H -2.897 2.157 -1.827", "H 0.619 -1.086 3.080", "H 0.153 -2.909 2.110", "H 0.539 1.885 -1.540", "H 0.205 0.420 -2.963", "H 0.879 2.497 -2.938", "H -1.413 2.526 -2.126"], "saddle 3": ["O -0.188 -1.899 1.523", "P 0.681 -2.115 0.296", "O 1.036 -3.666 0.279", "O 2.099 -1.434 0.474", "O 0.020 -1.675 -0.984", "Si -2.415 -1.139 -1.251", "F -1.681 -0.066 -2.167", "F -3.952 -0.772 -1.566", "F -2.320 -2.603 -1.870", "O 0.135 0.317 2.731", "O 1.838 3.573 0.347", "P 1.350 2.142 -0.112", "O -0.197 2.182 -0.338", "O 1.785 1.173 0.946", "O 1.968 1.912 -1.510", "O 1.371 -0.188 -2.734", "O -1.883 1.475 1.554", "O -2.360 -0.984 0.345", "H 1.462 -3.982 -0.537", "H 2.055 -0.442 0.594", "H -0.705 0.810 2.468", "H 0.009 -0.630 2.337", "H 1.588 4.317 -0.231", "H -0.819 1.985 0.428", "H 0.847 0.724 2.127", "H 0.869 -0.776 -2.103", "H 1.717 1.021 -2.019", "H -2.339 0.699 1.160", "H -2.566 2.068 1.907", "H -1.584 -1.348 0.866", "H 2.177 -0.677 -2.962"], "the products' complex": ["O -1.993 0.308 1.102", "P -1.235 1.588 1.198", "O -1.913 2.698 2.091", "O -1.050 2.288 -0.202", "O 0.161 1.456 1.866", "Si 1.413 -2.153 1.506", "F 2.920 -2.745 1.698", "F 0.800 -3.294 2.597", "F 2.029 -0.996 0.408", "O 0.471 -2.772 0.266", "O -0.633 0.524 -2.108", "P -1.251 -0.844 -2.142", "O -0.210 -2.000 -2.067", "O -1.968 -1.020 -3.531", "O -2.325 -1.047 -1.033", "O 1.840 0.801 -1.469", "O 0.929 -0.888 2.495", "O 1.686 3.184 -0.622", "H -2.790 2.998 1.792", "H -0.940 1.644 -0.971", "H 1.859 1.766 -1.082", "H -0.094 -3.520 0.517", "H 2.172 3.366 0.199", "H 0.097 -2.283 -1.131", "H -2.329 -1.904 -3.725", "H 1.959 0.155 -0.722", "H 0.886 0.660 -1.801", "H 0.481 -1.158 3.311", "H 0.478 0.508 2.096", "H 0.742 3.189 -0.369", "H -2.194 -0.507 -0.168"], "intermediate 3": ["O -0.568 0.731 -2.428", "P -0.154 -0.626 -1.974", "O -1.319 -1.685 -2.024", "O 0.944 -1.187 -2.960", "O 0.390 -0.616 -0.535", "Si 1.423 -1.561 0.498", "F 0.168 -2.584 0.958", "F 2.485 -2.227 1.589", "F 1.898 -2.581 -0.748", "O -2.324 -1.594 0.428", "O -1.681 2.319 -0.769", "P -1.556 2.058 0.762", "O -0.150 1.875 1.237", "O -2.152 3.344 1.448", "O -2.523 0.906 1.186", "O 2.072 2.041 -0.372", "O 2.769 -0.371 0.021", "O 0.898 -0.386 1.840", "H -1.854 -1.708 -1.176", "H 1.438 -1.945 -2.586", "H -3.102 -2.104 0.706", "H -1.542 -2.038 0.822", "H -1.223 1.670 -1.421", "H 0.464 0.506 1.609", "H -2.379 -0.041 0.859", "H -3.059 3.591 1.192", "H 1.237 2.108 0.151", "H 2.512 0.618 -0.155", "H 3.584 -0.398 0.550", "H 1.503 -0.261 2.590", "H 1.800 2.149 -1.297"], "intermediate 4": ["O 1.302 -2.357 -1.086", "P 0.443 -1.307 -1.854", "O 0.861 0.109 -1.601", "O 0.708 -1.620 -3.382", "O -1.055 -1.593 -1.625", "Si -2.259 -1.260 -0.387", "F -3.406 -0.941 0.809", "F -2.978 -0.191 -1.372", "F -2.739 -2.806 -0.456", "O 1.800 -2.261 1.416", "O -1.707 -0.281 3.064", "P -0.800 0.170 1.860", "O 0.630 0.122 2.282", "O -1.324 1.570 1.432", "O -1.022 -0.800 0.657", "O -0.586 2.298 -0.904", "O 1.703 3.448 0.112", "O 2.239 0.974 0.386", "H 2.111 1.997 0.300", "H 0.396 -2.488 -3.694", "H 1.406 -3.020 1.873", "H 1.445 -2.277 -0.069", "H -2.640 -0.444 2.822", "H 1.400 -1.466 1.836", "H -1.048 1.896 0.493", "H -0.153 1.496 -1.293", "H -1.302 2.552 -1.508", "H 2.274 3.919 -0.515", "H 0.850 3.303 -0.359", "H 1.692 0.681 1.183", "H 1.757 0.573 -0.422"], "intermediate 5": ["O 2.002 1.181 -2.156", "P 1.637 -0.243 -2.386", "O 2.691 -0.853 -3.389", "O 0.207 -0.356 -3.079", "O 1.598 -1.132 -1.137", "Si 0.373 -1.558 0.070", "F 0.908 -3.132 0.158", "F 1.425 -1.102 1.313", "F -0.725 -1.960 -1.164", "O 1.173 0.510 3.488", "O 1.269 2.015 0.157", "P -0.171 1.522 0.481", "O -1.245 2.380 -0.222", "O -0.404 1.757 1.989", "O -0.351 0.072 0.050", "O -0.922 -2.012 1.313", "O -2.252 -0.368 2.758", "O -1.474 1.960 -2.712", "H 2.552 -1.786 -3.632", "H -0.361 -1.035 -2.643", "H 0.258 1.282 2.657", "H 1.361 -0.242 2.888", "H 1.617 1.748 -0.769", "H -1.366 2.213 -1.243", "H -2.376 1.707 -2.966", "H 0.713 0.127 4.253", "H -0.721 -2.778 1.875", "H -1.443 -1.324 1.868", "H -3.178 -0.302 2.476", "H -1.879 0.524 2.631", "H -0.916 1.183 -2.926"], "held point 1": ["O 1.311 -2.416 -0.949", "P 0.719 -1.327 -1.783", "O 1.283 0.060 -1.705", "O 0.696 -1.863 -3.277", "O -0.846 -1.174 -1.397", "Si -2.227 -1.956 -1.268", "F -2.213 -3.060 -0.138", "F -3.400 -0.940 -0.982", "F -2.586 -2.704 -2.617", "O 1.074 -2.440 1.556", "O -1.027 0.840 3.724", "P -0.897 0.404 2.187", "O 0.554 -0.077 2.063", "O -1.038 1.798 1.449", "O -1.941 -0.578 1.792", "O -0.490 2.092 -1.108", "O 1.545 3.479 0.144", "O 2.231 1.026 0.496", "H 2.031 2.030 0.408", "H 0.440 -1.207 -3.949", "H 0.328 -3.015 1.804", "H 1.164 -2.466 0.521", "H -1.934 1.059 3.997", "H 0.816 -1.433 1.813", "H -0.884 1.817 0.456", "H 0.066 1.354 -1.452", "H -1.218 2.208 -1.736", "H 2.156 3.978 -0.421", "H 0.773 3.262 -0.425", "H 1.573 0.636 1.184", "H 1.939 0.616 -0.388"], "saddle 4": ["O -1.272 -0.504 -2.277", "P 0.060 -1.142 -2.065", "O 0.073 -2.506 -2.853", "O 1.271 -0.309 -2.574", "O 0.284 -1.402 -0.546", "Si 1.464 -1.889 0.569", "F 0.953 -3.293 1.176", "F 2.803 -1.456 1.396", "F 2.411 -2.494 -0.650", "O -3.061 -0.997 -0.224", "O -1.605 1.844 -1.160", "P -1.198 1.950 0.347", "O -1.587 0.596 1.039", "O 0.219 2.312 0.612", "O -2.109 3.102 0.927", "O 1.566 1.228 2.755", "O 2.219 0.847 -0.543", "O 0.571 -0.869 1.760", "H 0.908 -3.008 -2.826", "H 1.724 0.249 -1.828", "H -2.274 -0.028 0.550", "H -2.577 -0.961 -1.081", "H -1.456 0.954 -1.621", "H -0.290 -0.469 1.464", "H -3.070 2.979 0.819", "H 1.196 1.454 3.623", "H -3.959 -0.682 -0.413", "H 1.540 1.448 -0.148", "H 3.047 1.348 -0.584", "H 1.060 -0.096 2.252", "H 1.089 1.795 2.104"], "saddle 5": ["O 1.829 0.706 -1.609", "P 1.614 -0.767 -1.676", "O 2.842 -1.559 -2.280", "O 0.374 -1.014 -2.640", "O 1.408 -1.476 -0.344", "Si 0.310 -1.867 0.964", "F 0.928 -3.357 1.219", "F 1.264 -1.010 1.998", "F -0.860 -2.268 -0.133", "O -1.026 -0.161 3.907", "O 1.429 1.790 0.745", "P -0.108 1.691 1.042", "O -0.861 2.734 0.156", "O -0.382 1.901 2.486", "O -0.568 0.262 0.531", "O -0.905 -1.895 2.231", "O -0.019 2.655 -2.278", "O -2.017 0.196 -1.525", "H 3.192 -1.202 -3.116", "H 0.159 -1.949 -2.811", "H -1.936 -0.074 4.237", "H -0.804 0.694 3.407", "H 1.690 1.418 -0.154", "H -0.562 2.761 -0.827", "H -2.745 -0.439 -1.440", "H -0.988 -1.019 3.104", "H -1.789 -2.184 1.957", "H -1.381 -0.220 -2.141", "H 0.463 3.456 -2.536", "H 0.669 1.954 -2.188", "H -1.219 0.243 -0.287"], "saddle 6": ["O 0.920 -1.771 -0.176", "P 1.211 -1.239 1.278", "O 1.625 -2.496 2.088", "O 2.281 -0.203 1.335", "O -0.151 -0.769 1.886", "Si -1.359 0.321 1.462", "F -2.507 -0.286 2.499", "F -1.205 1.622 2.447", "F -2.178 -0.364 0.210", "O -0.205 -4.224 2.603", "O -0.128 0.065 -1.882", "P -0.236 1.488 -1.200", "O -1.550 2.178 -1.698", "O 0.972 2.315 -1.516", "O -0.374 1.204 0.303", "O 1.054 -0.061 -4.152", "O -3.186 2.227 0.326", "O 3.054 1.434 -0.406", "H 3.516 2.157 0.054", "H 2.723 0.751 0.314", "H 0.888 -3.181 2.282", "H 0.574 -1.119 -0.842", "H 0.345 0.024 -2.792", "H -0.779 -3.910 3.321", "H -0.799 -4.341 1.844", "H 2.016 0.016 -4.050", "H 0.915 -0.922 -4.580", "H -3.295 3.096 0.746", "H -4.087 1.902 0.166", "H -2.267 2.250 -0.983", "H 2.212 1.835 -0.886"]}, "run_times": ["search by a learned potential (OrbMol-v2) plus a model of solvation (31 atoms): 1,081 s on 32 vCPUs (AMD EPYC).", "convergence of saddles, with the descents to their ends, by B3LYP-D4 in C-PCM water, in PySCF, 14 runs (31 atoms): 390 to 3,353 s each on 16 vCPUs (AMD EPYC, Intel Xeon).", "relaxation of the lowest candidates by B3LYP-D4 in C-PCM water, in PySCF, 9 runs (31 atoms): 130 to 1,157 s each on 16 vCPUs (AMD EPYC, Intel Xeon).", "vibrations by B3LYP-D4 in C-PCM water, in PySCF, 14 runs (31 atoms): 965 to 1,814 s each on 32 vCPUs (AMD EPYC, Intel Xeon).", "def2-TZVPD single points in PySCF, in four functionals in SMD water, and in ωB97M-V also in C-PCM and a vacuum, 17 runs (31 atoms): 1,266 to 2,338 s each on 8 vCPUs (AMD EPYC, Intel Xeon).", "search by a learned potential (OrbMol-v2) plus a model of solvation, 3 runs (11 to 20 atoms): 78 to 636 s each on 16 vCPUs (AMD EPYC, Intel Xeon).", "relaxation of the lowest candidates by B3LYP-D4 in C-PCM water, in PySCF, 4 runs (3 to 11 atoms): 16 to 437 s each on 4 vCPUs (AMD EPYC).", "vibrations by B3LYP-D4 in C-PCM water, in PySCF, 3 runs (11 to 20 atoms): 85 to 352 s each on 16 vCPUs (AMD EPYC, Intel Xeon).", "relaxation of the lowest candidates by B3LYP-D4 in C-PCM water, in PySCF, 2 runs (20 atoms): 146 to 182 s each on 8 vCPUs (AMD EPYC).", "def2-TZVPD single points in PySCF, in four functionals in SMD water, and in ωB97M-V also in C-PCM and a vacuum, 6 runs (3 to 20 atoms): 18 to 464 s each on 4 vCPUs (AMD EPYC, Intel Xeon).", "search by a learned potential (OrbMol-v2) plus a model of solvation, 3 runs (3 to 8 atoms): 10 to 161 s each on 4 vCPUs (AMD EPYC).", "vibrations by B3LYP-D4 in C-PCM water, in PySCF, 3 runs (3 to 8 atoms): 7 to 79 s each on 4 vCPUs (AMD EPYC)."]}